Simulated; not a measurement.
{"formula": "In", "space_group": "I4/mmm", "property": "sound speeds, the Debye temperature, and rough estimates of the thermal conductivity", "method": {"name": "Christoffel's equation for sound, starting from the crystal as relaxed in r²SCAN", "program": "dft", "in_general": "The elastic constants, from strained cells in the ground state's own method, give the speeds and the Debye temperature. Cahill's model gives the conductivity of a glass, and Slack's formula a rough one for the crystal, with no scattering calculated and the anharmonicity guessed from Poisson's ratio. In our test on 51 measured crystals, with r²SCAN's elastic constants, Slack's was typically off by a factor of 2.6, either way. The ground state's own program gives the stresses. Our own scripts fit the elastic constants to them, and apply the published formulas."}, "values": {"longitudinal_sound_speed_of_a_polycrystal_in_km/s": null, "shear_sound_speed_of_a_polycrystal_in_km/s": null, "Debye_mean_of_the_sound_speeds_in_km/s": null, "highest_sound_speed_in_any_direction_in_km/s": null, "lowest_sound_speed_in_any_direction_in_km/s": null, "acoustic_impedance_of_a_polycrystal_in_MRayl": null, "Debye_temperature_from_the_elastic_constants_in_K": null, "least_lattice_thermal_conductivity_at_300_K_by_Cahill's_model_in_W/(m_K)": null, "lattice_thermal_conductivity_at_300_K_by_Slack's_formula_in_W/(m_K)": null}, "structure": {"cell": {"a": 3.286, "c": 4.871}, "sites": [["In", "2a", 0, 0, 0]], "relaxed_in": "r²SCAN", "starting_structure": "a measured one from the Crystallography Open Database"}, "notes_on_the_results": {"notes": ["Sound, from the elastic constants by the DFT code's r²SCAN: there are no speeds to give.", "Elastic constants in GPa (atoms relaxed under strains of about 2%, x along a and y in the plane of a and b): C₁₁ = 50.9, C₁₂ = 32.7, C₁₃ = 42.8, C₃₃ = 41.8, C₄₄ = 3.7, C₆₆ = 5.9.", "No moduli are given, since by these constants a strain in the proportions ε₁ = ε₂ = −0.5, ε₃ = 1 lowers the energy. That strain keeps the symmetry, and the relaxation was free to follow it, so the energy is nearly flat along it, or this cell lies between two wells. It doesn't show that the structure type is unstable."]}, "run_times": {"this_calculation": ["r²SCAN relaxation in a fixed cell for the elastic constants, 4 runs (1 atom, 25×25×25 k-mesh, 1 step): 6 to 22 s each on 16 vCPUs (Intel Xeon), summing to 51 s."]}}